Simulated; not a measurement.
{"formula": "Ca3Pt7Zn2", "space_group": "R-3m", "property": "plasma frequency and Fermi velocity", "method": {"name": "r²SCAN", "program": "The DFT code and BoltzTraP2 26.3.1", "known_error": "In our tests on 28 metals, its plasma frequencies missed the measured ones by 13% in the median and were mostly too high, most of all in the magnets Fe and FeSn, at 1.7 and 2.6 times the measured."}, "notes": ["BoltzTraP2 interpolated the bands from 826 irreducible k-points. The sums over the Fermi surface are at 300 K, without spin–orbit coupling. The plasma frequency is Drude's, unscreened. All electrons are taken to have one mean free path λ, which isn't calculated. Correlations that make electrons heavier are left out."], "structure": {"cell": {"a": 5.463, "c": 25.269}, "sites": [["Ca", "3a", 0, 0, 0], ["Ca", "6c", 0, 0, 0.1407], ["Pt", "3b", 0, 0, 0.5], ["Pt", "18h", 0.1652, 0.8348, 0.2532], ["Zn", "6c", 0, 0, 0.3339]], "relaxed_in": "r²SCAN", "starting_structure": "a calculated one from the Alexandria database"}, "values": {"plasma_frequency_eV": 3.22, "rms_fermi_velocity_1e5_m_per_s": 3.75, "resistivity_times_mean_free_path_1e-16_ohm_m2": 19.1, "lowest_plasma_frequency_eV": 2.3, "highest_plasma_frequency_eV": 3.59, "resistivity_times_mean_free_path_along_best_axis_1e-16_ohm_m2": 15.8, "resistivity_times_mean_free_path_along_worst_axis_1e-16_ohm_m2": 32.9}, "ground_state": {"method": "r²SCAN", "program": "dft", "energy_above_hull_meV_per_atom": 16, "magnetic_order": "none"}, "notes_on_the_results": {"notes": ["The plasma frequency is 3.59 eV in the ab plane and 2.30 along c, with a root mean square of 3.22. On their own k-mesh, these sums have 0.51 states per eV and atom at the Fermi level.", "The resistivity times λ is 15.8 × 10⁻¹⁶ Ω m² in the ab plane and 32.9 along c, with a harmonic mean of 19.1."]}, "run_times": {"this_property": ["r²SCAN single point with band energies (12 atoms, 196 k-points, bands at 48 k-points): 18 s on 4 vCPUs (AMD EPYC).", "r²SCAN single point with band energies, 6 runs (12 atoms, 196 k-points): from 16 s (bands at 132 k-points) to 33 s (bands at 826 k-points) on 16 vCPUs (AMD EPYC), summing to 2.5 min.", "BoltzTraP2, band interpolation and Boltzmann transport, 4 runs (12 atoms, 8 bands): from 3 s (48 irreducible k-points) to 6 s (826 irreducible k-points) on 4 vCPUs (AMD EPYC), summing to 17 s.", "Together these used 42 vCPU-minutes."]}}